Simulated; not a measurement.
{"formula": "IrGe", "space_group": "Pnma", "property": "relaxed structure and ground state", "method": {"name": "r²SCAN", "program": "dft", "spin_orbit_shift_from": {"band gap": "r²SCAN+SOC", "formation energy": "r²SCAN+SOC"}, "in_general": "The crystal is relaxed with density functional theory in a plane-wave PAW code, using r²SCAN, a meta-GGA functional, with spin. DFT starts from a learned potential's guess (PET-MAD or PET-OMat) where that lies near the starting structure, and from the starting structure too where the guess goes far. A few collinear magnetic orders are tried wherever a moment survives, and the relaxation keeps the starting symmetry unless such an order lowers it. All this is at 0 K, for perfectly ordered crystals, without zero-point energy, spin–orbit coupling, a Hubbard U or long-range dispersion forces."}, "structure": {"cell": {"a": 5.569, "b": 3.577, "c": 6.278}, "sites": [["Ir", "4c", 0.0013, 0.25, 0.2094], ["Ge", "4c", 0.1935, 0.25, 0.5785]], "relaxed_in": "r²SCAN", "starting_structure": "a measured one from the Crystallography Open Database", "before_relaxation": {"space_group": "Pnma", "cell": {"a": 5.611, "b": 3.49, "c": 6.281}, "sites": [["Ir", "4c", 0.01, 0.25, 0.192], ["Ge", "4c", 0.185, 0.25, 0.59]]}}, "values": {"volume_Å3_per_atom": 15.63, "density_g_per_cm3": 14.07, "formation_energy_eV_per_atom": -0.335, "cohesive_energy_eV_per_atom": 5.84, "band_gap_eV": 0.0, "formation_energy_with_spin_orbit_eV_per_atom": -0.311, "band_gap_with_spin_orbit_eV": 0.0, "magnetic_order": "none"}, "measured": ["Measured at an unlisted temperature: a = 5.611 Å, b = 3.490 Å and c = 6.281 Å (Wyckoff, Crystal Structures, volume 1, 1963; COD 9008933). The relaxed volume is 1.7% larger. In the measured cell, the relaxed fractional coordinates put every atom within 0.12 Å of its measured place."], "notes_on_the_results": {"notes": ["Relaxed IrGe: space group Pnma, 8 atoms in the primitive cell, 15.63 Å³ per atom, 14.07 g/cm³", "Neighbours: Ir has 6 Ge at 2.48 to 2.60 Å and 2 Ir at 2.83 Å. Ge has 6 Ir at 2.48 to 2.60 Å and 2 Ge at 2.97 Å.", "Formation energy: −0.335 eV per atom, from fcc Ir (space group Fm-3m) and Ge (space group Fd-3m).", "Magnetism: no moments. No lower state came from starting with parallel spins.", "Band gap (r²SCAN): none, so it is a metal. The density of states at the Fermi level, averaged over about 0.1 eV, is 0.52 per eV per atom.", "In r²SCAN it is a metal with spin–orbit coupling and without it. The coupling hardly changes the density of states at the Fermi level.", "In r²SCAN the coupling raises the formation energy by 0.024 eV per atom, to −0.311."]}, "run_times": {"this_calculation": ["r²SCAN single point, 5 runs (8 atoms): from 8 s (240 k-points, spin-polarised, light settings) to 22 s (72 k-points, spin-polarised) on 4 vCPUs, summing to 77 s.", "r²SCAN relaxation (8 atoms, 320 k-points, 6 steps): 6 s on 16 vCPUs (AMD EPYC).", "r²SCAN relaxation (8 atoms, 672 k-points, 6 steps): 67 s on 4 vCPUs (Intel Xeon Platinum 8259CL).", "r²SCAN single point with band energies (8 atoms, 360 k-points, bands at 305 k-points): 22 s on 4 vCPUs (Intel Xeon Platinum 8488C).", "r²SCAN single point with density of states (8 atoms, 192 k-points, 1,536-point k-mesh for the density of states): 12 s on 4 vCPUs (Intel Xeon 6975P-C).", "r²SCAN+SOC single point with density of states (8 atoms, 192 k-points, 1,536-point k-mesh for the density of states): 97 s on 4 vCPUs (Intel Xeon Platinum 8488C).", "Together these used 20 vCPU-minutes."]}}